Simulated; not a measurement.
{"formula": "Ti3Pt4As4", "space_group": "I-42m", "property": "relaxed structure and formation energy", "method": {"name": "r²SCAN", "program": "our DFT code", "known_error": "On compounds other than oxides and halides in our tests, it missed measured formation enthalpies by 0.06 eV per atom and volumes by 1.6% on average. Its competing phases and elements may have used any of our builds. Put on one zero, their energies agreed within 0.13 meV per atom in nine of ten, but about one magnetic run in fifty ended in another state."}, "notes": ["A learned potential took the relaxation's first steps, and DFT finished it. No distortion of lower symmetry was looked for, except any that an order of spins or orbitals brings, so the crystal may be unstable against one.", "The values with spin–orbit coupling rest on a further run, with no atom moved. All the others leave it out. In our tests on six compounds, our DFT code and VASP differed by 0.01 eV per atom on average in the coupling's effect on the formation energy.", "The hull is built from a list of measured and predicted phases of these elements, in the same method. Most of those were relaxed by a learned potential and then loosely by DFT, which in a few left the potential's cell as it was.", "In our tests the cohesive energies of 22 transition metals missed by 0.4 eV per atom on average, and a compound carries its elements' errors in proportion.", "A label such as Ti1 counts that element's sites, in the structure's order.", "The formation energy is relative to ω-Ti (lower in r²SCAN than its usual form), fcc Pt and black As (not its usual form).", "Our list of phases has no other structure of this formula, so none was compared.", "With spin–orbit coupling a gap in r²SCAN is usually too narrow, so it needn't be nearer the real one than the gap without."], "values": {"formation_energy_eV_per_atom": -0.835, "energy_above_hull_meV_per_atom": 46, "cohesive_energy_eV_per_atom": 5.22, "band_gap_eV": 0.96, "gap_is_direct": false, "least_direct_gap_eV": 1.08, "density_g_per_cm3": 9.77, "volume_Å3_per_atom": 18.9, "magnetic_order": "none", "formation_energy_with_spin_orbit_eV_per_atom": -0.824, "band_gap_with_spin_orbit_eV": 0.85, "least_direct_gap_with_spin_orbit_eV": 0.96, "dimensions_of_bonding": 3, "is_polar": false, "nearest_neighbours_Å": {"Ti–Pt": 2.52, "Pt–As": 2.53}, "neighbours": {"Ti1": "4 Pt at 2.52 Å and 6 As (4 at 2.99 and 2 at 3.06 Å)", "Ti2": "4 Pt at 2.53 Å and 6 As (2 at 2.91 and 4 at 2.99 Å)", "Pt": "3 Ti (1 at 2.52 and 2 at 2.53 Å) and 4 As (1 at 2.53, 1 at 2.54 and 2 at 2.60 Å) [PtAs₄ tetrahedron, angles 105 to 113°]", "As1": "4 Pt at 2.60 Å and 4 Ti (2 at 2.91 and 2 at 2.99 Å)", "As2": "4 Pt (2 at 2.53 and 2 at 2.54 Å) and 5 Ti (4 at 2.99 and 1 at 3.06 Å)"}, "lowest_mixture_of_other_formulas": [{"formula": "TiAs", "space_group": "P6_3/mmc", "share_of_atoms": 0.364, "formation_energy_eV_per_atom": -1.06, "structure_is_from": "the Materials Project"}, {"formula": "TiPt3", "space_group": "P6_3/mmc", "share_of_atoms": 0.364, "formation_energy_eV_per_atom": -0.919, "structure_is_from": "the Materials Project"}, {"formula": "PtAs2", "space_group": "Pa-3", "share_of_atoms": 0.273, "formation_energy_eV_per_atom": -0.592, "structure_is_from": "the Materials Project"}], "energy_above_that_mixture_meV_per_atom": 46}, "structure": {"cell": {"a": 5.975, "c": 11.645}, "sites": [["Ti", "2a", 0, 0, 0], ["Ti", "4d", 0, 0.5, 0.25], ["Pt", "8i", 0.2378, 0.2378, 0.1302], ["As", "4c", 0, 0.5, 0], ["As", "4e", 0, 0, 0.2624]], "relaxed_in": "r²SCAN", "before_relaxation": {"source": "a calculated one from the Open Quantum Materials Database", "space_group": "I-42m", "cell": {"a": 5.998, "c": 11.717}, "sites": [["Ti", "2a", 0, 0, 0], ["Ti", "4d", 0, 0.5, 0.25], ["Pt", "8i", 0.2379, 0.2379, 0.1297], ["As", "4c", 0, 0.5, 0], ["As", "4e", 0, 0, 0.2625]]}}, "notes_on_the_results": {"notes": ["Through its 6 As, Ti1 shares faces with 4 Pt, edges with 8 Ti, and corners with 4 Ti (Ti–As–Ti 180°) and 12 Pt. Through its 6 As, Ti2 shares faces with 4 Pt, edges with 8 Ti, and corners with 6 Ti (Ti–As–Ti 174 to 180°) and 12 Pt. Through its 4 As, Pt shares faces with 3 Ti, and corners with 9 Ti and 12 Pt (Pt–As–Pt 105 to 121°).", "No moments survive from a start with parallel spins.", "The band gap is indirect, from Γ to the zone-boundary point k = (0, 0, 1). The least direct gap lies at Γ. Here k is in the reciprocal axes of the conventional cell.", "At its size, the gap in r²SCAN is typically 20 to 40% too narrow, by our tests, and can be under half the real one."]}, "run_times": {"relaxation_and_ground_state": ["The learned potential PET-MAD, first guess at the structure, which DFT may not use (11 atoms): 14 s on 4 vCPUs (AMD EPYC).", "Our DFT code, r²SCAN single point, 3 runs (11 atoms): from 9 s (75 k-points) to 23 s (75 k-points, spin-polarised) on 4 vCPUs (AMD EPYC), summing to 47 s.", "Our DFT code, r²SCAN relaxation (11 atoms, 75 k-points, 5 steps): 19 s on 4 vCPUs (AMD EPYC).", "Our DFT code, r²SCAN single point with band energies, 2 runs (11 atoms, 147 k-points): 14 s (bands at 6 k-points) and 29 s (bands at 70 k-points) on 4 vCPUs (AMD EPYC).", "Our DFT code, r²SCAN+SOC single point with band energies, 2 runs (11 atoms, 75 k-points): 13 s (bands at 9 k-points) and 20 s (with a search for the band edges over many further k-points) on 16 vCPUs (AMD EPYC).", "Together these used 17 vCPU-minutes."]}}